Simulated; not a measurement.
{"formula": "Y2ScRh5B2", "space_group": "P4/mbm", "property": "relaxed structure and formation energy", "method": {"name": "r²SCAN", "program": "dft", "known_error": "On alloys and other crystals with few anions or none in our tests, it missed measured formation enthalpies by 0.05 eV per atom and volumes by 1.5% on average. Its competing phases and elements may have used any of our builds. Put on one zero, their energies agreed within 0.13 meV per atom in nine of ten, but about one magnetic run in fifty ended in another state."}, "notes": ["A learned potential took the relaxation's first steps, and DFT finished it. No distortion of lower symmetry was looked for, except any that an order of spins or orbitals brings, so the crystal may be unstable against one.", "The hull is built from a list of measured and predicted phases of these elements, in the same method. Most of those were relaxed by a learned potential and then loosely by DFT, which in a few left the potential's cell as it was.", "In our tests the cohesive energies of 22 transition metals missed by 0.4 eV per atom on average, and a compound carries its elements' errors in proportion.", "The states at the Fermi level are averaged over about 0.1 eV.", "A label such as Rh1 counts that element's sites, in the structure's order.", "Our list of phases has no other structure of this formula, so none was compared."], "structure": {"cell": {"a": 9.67, "c": 3.177}, "sites": [["Y", "4g", 0.1755, 0.6755, 0], ["Sc", "2a", 0, 0, 0], ["Rh", "2c", 0, 0.5, 0.5], ["Rh", "8j", 0.0706, 0.2264, 0.5], ["B", "4g", 0.3791, 0.8791, 0]], "relaxed_in": "r²SCAN", "before_relaxation": {"source": "a calculated one from the Alexandria database", "space_group": "P4/mbm", "cell": {"a": 9.728, "c": 3.201}, "sites": [["Y", "4g", 0.1754, 0.6754, 0], ["Sc", "2a", 0, 0, 0], ["Rh", "2c", 0, 0.5, 0.5], ["Rh", "8j", 0.0705, 0.2259, 0.5], ["B", "4g", 0.378, 0.878, 0]]}}, "values": {"formation_energy_eV_per_atom": -0.888, "energy_above_hull_meV_per_atom": 0, "cohesive_energy_eV_per_atom": 6.07, "band_gap_eV": 0.0, "states_at_fermi_level_per_eV_per_atom": 0.33, "unenhanced_sommerfeld_coefficient_mJ_per_K2_per_mol_of_atoms": 0.79, "density_g_per_cm3": 8.49, "volume_Å3_per_atom": 14.85, "magnetic_order": "none", "dimensions_of_bonding": 3, "is_polar": false, "nearest_neighbours_Å": {"Rh–B": 2.22, "Y–B": 2.78, "Sc–Rh": 2.79}, "neighbours": {"Y": "3 B (1 at 2.78 and 2 at 2.91 Å), 10 Rh (2 at 2.88, 4 at 2.97 and 4 at 3.01 Å), 2 Y at 3.18 Å and 2 Sc at 3.57 Å", "Sc": "8 Rh at 2.79 Å, 2 Sc at 3.18 Å and 4 Y at 3.57 Å", "Rh1": "4 B at 2.29 Å, 4 Rh at 2.73 Å and 4 Y at 2.88 Å", "Rh2": "2 B at 2.22 Å (91° apart), 2 Rh at 2.73 and 2.78 Å, 2 Sc at 2.79 Å and 4 Y (2 at 2.97 and 2 at 3.01 Å)", "B": "6 Rh (4 at 2.22 and 2 at 2.29 Å) and 3 Y (1 at 2.78 and 2 at 2.91 Å)"}, "lowest_mixture_of_other_formulas": [{"formula": "YRh3B", "space_group": "Pm-3m", "share_of_atoms": 0.6, "formation_energy_eV_per_atom": -0.828, "structure_is_from": "the Materials Project"}, {"formula": "YRh", "space_group": "Pm-3m", "share_of_atoms": 0.16, "formation_energy_eV_per_atom": -0.874, "structure_is_from": "the Materials Project"}, {"formula": "ScB2", "space_group": "P6/mmm", "share_of_atoms": 0.12, "formation_energy_eV_per_atom": -0.903, "structure_is_from": "the Materials Project"}, {"formula": "ScRh", "space_group": "Pm-3m", "share_of_atoms": 0.12, "formation_energy_eV_per_atom": -1.075, "structure_is_from": "the Materials Project"}], "energy_above_that_mixture_meV_per_atom": -14}, "notes_on_the_results": {"notes": ["The formation energy is relative to hcp Y (ferromagnetic in r²SCAN, unlike the real metal; the moments lower that metal by about 40 meV per Y atom), hcp Sc (ferromagnetic in r²SCAN, unlike the real metal; the moments lower that metal by about 40 meV per Sc atom), fcc Rh and α-rhombohedral B.", "The relaxed crystal is itself among the listed phases, one from Alexandria.", "No lower state came from starting with parallel spins."]}, "run_times": {"relaxation_and_ground_state": ["The learned potential PET-MAD, first guess at the structure, which DFT may not use (20 atoms): 8 s on 4 vCPUs (AMD EPYC).", "r²SCAN single point, 4 runs (20 atoms): from 24 s (108 k-points, light settings) to 53 s (108 k-points, spin-polarised, light settings) on 4 vCPUs (Intel Xeon), summing to 2.5 min.", "r²SCAN single point (20 atoms, 288 k-points): 17 s on 16 vCPUs (Intel Xeon).", "r²SCAN relaxation, 2 runs (20 atoms): 18 s (126 k-points, 5 steps) and 22 s (288 k-points, 4 steps) on 16 vCPUs (Intel Xeon).", "r²SCAN single point with band energies (20 atoms, 144 k-points, bands at 108 k-points): 27 s on 16 vCPUs (Intel Xeon).", "Together these used 33 vCPU-minutes."]}}